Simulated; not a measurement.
{"formula": "Y2CrIr3", "space_group": "R-3m", "property": "electric field gradients and quadrupole couplings", "method": {"name": "r²SCAN", "program": "dft", "known_error": "These runs use the DFT code's usual PAW data, as the ground state did."}, "notes": ["The gradients are for atoms at rest. Vzz is the tensor's principal value of largest size. A coupling is the size of eQVzz/h, for the isotope's tabulated quadrupole moment Q (Stone, IAEA, INDC(NDS)-0833, 2021).", "Spin–orbit coupling is left out, which can move the gradients at and beside Ir. In our tests it moved some heavy elements' by next to nothing, and Bi's in Bi₂Se₃ by over half.", "The gradients are those of the magnetic state, whose order, uneven filling of the orbitals or slight distortion can give a site a gradient or an asymmetry that the structure's symmetry forbids. Where it makes a site's atoms differ, the largest is given. An NQR line leaves out the hyperfine field of that order, which would split it.", "The remaining notes are on the crystal's structure and ground state.", "r²SCAN can give a metal moments that are too large, or that the real one lacks, and can choose the wrong order."], "caution": "Some of these results are doubtful; see the notes after them.", "structure": {"cell": {"a": 5.49, "c": 12.206}, "sites": [["Y", "6c", 0, 0, 0.3737], ["Cr", "3a", 0, 0, 0], ["Ir", "9d", 0.5, 0, 0.5]], "relaxed_in": "r²SCAN", "starting_structure": "a guess, made by putting other elements into another crystal's structure, and relaxing or resizing it with learned potentials"}, "values": {"sites": {"Y": {"Vzz_1e21_V_per_m2": 1.69, "asymmetry": 0.0}, "Cr": {"Vzz_1e21_V_per_m2": -3.18, "asymmetry": 0.0, "isotope": "53Cr", "quadrupole_coupling_size_MHz": 11.5, "highest_NQR_line_MHz": 5.77}, "Ir": {"Vzz_1e21_V_per_m2": -22.4, "asymmetry": 0.92, "Vzz_axis": "at 47° to its shortest bond (to Cr)", "isotope": "191Ir", "quadrupole_coupling_size_MHz": 442, "highest_NQR_line_MHz": 250}}}, "ground_state": {"method": "r²SCAN", "program": "dft", "energy_above_hull_meV_per_atom": 0, "magnetic_order": "antiferromagnetic"}, "notes_on_the_results": {"notes": ["By Löwdin's projections in the DFT code, Ir's d orbitals hold 8.03 electrons, and dxy + dx²−y² − (dxz + dyz)/2 − dz² is +0.19, with z along the axis of Vzz. These counts move charge from anions to cations, so they compare only between sites with like neighbours, and to about 0.03 electron. A positive imbalance makes Vzz more positive, but uneven p orbitals, which aren't counted, often outweigh it.", "The gradient at Ir is less sure than the known error says.", "At Y and Cr, a coarser mesh of k-points may change the gradient by up to a quarter, or by 0.04 × 10²¹ V/m² where it is small.", "Where the asymmetry is near 1, Vzz's sign and axis say little."]}, "run_times": {"this_property": ["r²SCAN single point with electric field gradients (12 atoms, 1,323 k-points, spin-polarised): 2.5 min on 16 vCPUs (Intel Xeon).", "r²SCAN single point with electric field gradients on a coarser k-mesh as a check (12 atoms, 500 k-points, spin-polarised): 3.1 min on 4 vCPUs (Intel Xeon).", "r²SCAN single point (12 atoms, 500 k-points, spin-polarised): 35 s on 16 vCPUs (AMD EPYC).", "Together these used 62 vCPU-minutes."]}}